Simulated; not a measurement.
{"formula": "Er2CoSi2", "space_group": "C2/m", "property": "magnetic moments under pressure", "method": {"name": "r²SCAN, from cells of slightly less and more volume with the shape and atoms relaxed, at 0 K", "program": "our DFT code", "known_error": "In our tests of r²SCAN on three strongly magnetic metals, the net moment's fall with pressure was within 12% of the measured one in two of them, but three times too small in YFe₂, and in 29 crystals whose d ln m/d ln V was 1 or more, another meta-GGA found no magnetic order in half, and typically differed by a factor of two in the rest; none of those tests used our PAW files with 4f in the core."}, "notes": ["The remaining notes are on the crystal's structure and ground state.", "Er is calculated as trivalent, with its 4f electrons held in the core, so their moment and levels are left out. Its PAW file is pslibrary's, regenerated with an added f projector that was set by agreement with VASP.", "r²SCAN puts the magnetic metals Cr, Fe and Co too low in energy beside many of their compounds, so one that has been made can seem unstable, most of all where that element is among its competing phases.", "r²SCAN can give a metal moments that are too large, or that the real one lacks, and can choose the wrong order."], "caution": "The crystal's structure or ground state is in some doubt; see the notes after the results.", "values": {"log_moment_slope_with_log_volume": 1.54, "hydrostatic_bulk_modulus_GPa": 107}, "structure": {"cell": {"a": 10.217, "b": 4.126, "c": 9.884, "beta": 119.07}, "sites": [["Er", "4i", 0.0025, 0, 0.3288], ["Er", "4i", 0.1876, 0, 0.1037], ["Co", "4i", 0.2713, 0, 0.6265], ["Si", "4i", 0.349, 0, 0.4346], ["Si", "4i", 0.4964, 0, 0.1254]], "relaxed_in": "r²SCAN", "starting_structure": "a measured one from the Crystallography Open Database"}, "ground_state": {"method": "r²SCAN", "program": "our DFT code", "energy_above_hull_meV_per_atom": 3, "magnetic_order_without_4f_moments": "ferrimagnetic"}, "notes_on_the_results": {"notes": ["With 2% less and more volume (steps of 0.02 in ln V), and the shape and atoms relaxed, in the same magnetic order, the pressure changes by +2.24 and −2.06 GPa, which is a bulk modulus of 107 GPa. Each 1% of volume changes a by 0.36%, b by 0.30% and c by 0.33%, and the angles too.", "The integral of the spin density's size, which is 0.35 μB per atom, changes by −3.12% when squeezed and by +3.06% when stretched, so d ln m/d ln V is 1.54. The net moment changes by +0.002 and −0.001 μB per formula unit.", "The remaining notes are on the crystal's structure and ground state.", "In its magnetic order, a distortion shifts atoms by up to 0.03 Å, which is averaged out in the structure that is given."]}, "run_times": {"this_property": ["Our DFT code, r²SCAN relaxation in a fixed cell, 7 runs (20 atoms, 270 k-points, spin-polarised): from 1.8 min to 3.6 min (both of those: 3 steps) on 16 vCPUs (AMD EPYC), summing to 20 min."]}}